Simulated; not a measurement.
{"formula": "HfMnAl5", "space_group": "P4/mmm", "property": "magnetic ordering temperature, exchange couplings and magnons", "method": {"name": "r²SCAN linear response, with a classical Monte Carlo", "program": "The DFT code and UppASD 6.0.2"}, "notes": ["The spins are turned slightly, with all the electrons free to relax, and the energy is mapped on E = −Σ J e·e over pairs of unit vectors, so a positive J favours parallel spins.", "The Curie–Weiss temperature is much rougher than an ordering temperature, and can have the wrong sign where couplings compete.", "A coupling's neighbours are the number of such pairs that an atom of its first site has, on average.", "The values leave out spin–orbit coupling.", "The remaining notes are on the crystal's structure and ground state.", "r²SCAN can give a metal moments that are too large, or that the real one lacks, and can choose the wrong order."], "caution": "Some of these results are doubtful; see the notes after them.", "structure": {"cell": {"a": 4.18, "c": 6.639}, "sites": [["Hf", "1a", 0, 0, 0], ["Mn", "1b", 0, 0, 0.5], ["Al", "1c", 0.5, 0.5, 0], ["Al", "4i", 0, 0.5, 0.3017]], "relaxed_in": "r²SCAN", "starting_structure": "a calculated one from the Alexandria database"}, "values": {"neel_temperature_K": 706, "mean_field_temperature_K": 1000, "curie_weiss_temperature_K": 103, "model_keeps_the_order": true, "magnon_bandwidth_meV": 305, "fastest_magnon_speed_km_per_s": 110, "mean_spins_with_what_they_induce_μB": {"Mn": 2.1}, "chief_couplings": [{"pair": "Mn–Mn", "distance_Å": 4.18, "neighbours": 4, "spins": "opposed", "J_meV": -39.8}, {"pair": "Mn–Mn", "distance_Å": 5.91, "neighbours": 4, "spins": "parallel", "J_meV": 15.8}, {"pair": "Mn–Mn", "distance_Å": 6.64, "neighbours": 2, "spins": "opposed", "J_meV": 47.0}, {"pair": "Mn–Mn", "distance_Å": 7.85, "neighbours": 8, "spins": "parallel", "J_meV": 6.4}, {"pair": "Mn–Mn", "distance_Å": 8.89, "neighbours": 8, "spins": "opposed", "J_meV": -5.0}, {"pair": "Mn–Mn", "distance_Å": 9.35, "neighbours": 8, "spins": "opposed", "J_meV": -1.9}]}, "ground_state": {"method": "r²SCAN", "program": "dft", "energy_above_hull_meV_per_atom": 66, "magnetic_order": "antiferromagnetic"}, "notes_on_the_results": {"notes": ["In this calculation it is a metal.", "All of one atom's couplings add up to: Mn +259 meV. In such a sum each counts as positive where it favours this order. The model fades them out between 12 and 24 Å, and each sum is of the faded ones, though the chief couplings are given whole. In the model, parallel spins lie 116 meV per spin above this order, with the structure held.", "In the model this order is stable against every small turn, so no spiral, canting or other order lies lower.", "Couplings that oppose this order cancel 31% of those that favour it. The Monte Carlo's figure is sensitive to errors in that share.", "The magnons are from linear spin-wave theory without anisotropy. The long waves' speed in the slowest direction couldn't be settled. The higher magnons would be broadened by the electrons' spin flips.", "The response is on a k-mesh of 432 points, with a smearing of 0.1 eV.", "A metal's distant couplings converge slowly. In our test on 142 metals of up to 16 atoms, by the force theorem, a k-mesh 1.5 times as fine, with the couplings faded out by 36 Å, changed the mean-field temperature by a median 1%. It changed those stiffnesses and magnon speeds that we would give as values by a median 3%, and one in ten by over 14%, and it reversed the order's stability against small turns in 9 of the metals."]}, "run_times": {"this_property": ["r²SCAN single point (14 atoms, 75 k-points, spin-polarised, light settings): 10 s on 4 vCPUs (AMD EPYC).", "r²SCAN single point with exchange couplings (14 atoms, 432 k-points, spin-polarised): 5.8 min on 8 vCPUs (Intel Xeon).", "UppASD, classical Heisenberg Monte Carlo temperature scan with the model's ground state and spin waves (2 spins and 506 couplings per cell, supercells of some thousands of spins): 4.6 min on 2 vCPUs (AMD EPYC).", "Together these used 56 vCPU-minutes."]}}